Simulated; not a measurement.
{"formula": "Sr2GaSbO6", "space_group": "I4/m", "property": "point defect", "of": {"defect": "Li on Sr's site"}, "method": {"name": "HSE06 supercell at one k-point, with the atoms held where r²SCAN left them after a search in PBEsol, and corrected for its size", "program": "VASP 6.6.1, with our DFT code for the band gap and the permittivities, and pydefect 0.10.1 for the correction", "known_error": "Only two deep acceptors' levels were checked, which were 0.06 and 0.13 eV deeper than measured; it binds localised holes less deeply than our study in r²SCAN, by up to 2 eV in the widest gaps."}, "notes": ["Charges from +3 to −1 were calculated, in a supercell of 60 atoms whose images lie 9.6 Å apart. There, at one mean-value k-point, away from Γ, VASP relaxed 16 defect structures with PBEsol, and then, with r²SCAN, the best at each charge that the defect held. A relaxation stops, often at its first step in the second functional, once it is predicted to gain under 4 meV more in the first or 8 meV in the second, and that gain is counted. One that runs out of steps may have up to 50 meV left. The size correction (after Kumagai and Oba) uses a static permittivity of 17.3 to 17.6 by axis.", "VASP then ran HSE06 on three of the defect's structures and on the perfect cell, with the atoms held. Those are the states that were stable in r²SCAN or might become so, and the hybrid hasn't tested any other charge. The valence-band top is the perfect cell's highest level, moved by r²SCAN's step from its k-point to the true top, and the gap of 3.2 eV is HSE06's by our DFT code. These values leave out spin–orbit coupling, which hardly changes the ground state's gap.", "This Li has no valence electron left to give once the defect's charge is −1, so at +1 the further holes are on the host's atoms. Only the nearest neighbours are listed, so longer bonds may be left out.", "The remaining notes are on the crystal's structure and ground state.", "The gap in r²SCAN is typically 20 to 30% too narrow, by our tests."], "caution": "Some of these results are doubtful; see the notes after them.", "values": {"host_band_gap_eV": 3.23, "stable_charges": null, "transition_levels": [{"charges": "+1/-1", "above_valence_band_eV": null, "below_conduction_band_eV": null}]}, "structure": {"cell": {"a": 5.535, "c": 7.961}, "sites": [["Sr", "4d", 0, 0.5, 0.25], ["Ga", "2a", 0, 0, 0], ["Sb", "2b", 0, 0, 0.5], ["O", "4e", 0, 0, 0.2513], ["O", "8h", 0.2151, 0.2847, 0]], "relaxed_in": "r²SCAN", "starting_structure": "a calculated one from the Materials Project"}, "ground_state": {"method": "r²SCAN", "program": "our DFT code", "energy_above_hull_meV_per_atom": 0, "magnetic_order": "none"}, "notes_on_the_results": {"notes": ["As the Fermi level rises through the gap, the defect's charge seems to go from +1 to −1. (+1/−1) isn't settled: at a charge of 0, the study in r²SCAN, with self-interaction taken out, traps its hole, and the hybrid binds it less than that study does, and by under 0.6 eV if at all, on a structure from that study. Whatever that state's energy, the charges +1 and −1 cross 0.45 eV above the valence-band top and 2.78 eV below the conduction-band bottom, so the acceptor level is at least that deep. The charge of +1 may not be stable at all, since the state at a charge of 0 may lie lower.", "Counting from the valence-band top, the study from r²SCAN's energies, in the same gap, has (+1/0) unsettled at 0.00 eV; (0/−1) at 0.79 eV. That study's energy at a charge of 0 isn't plain r²SCAN's, whose self-interaction tends to spread a carrier. The trapped hole's energy is taken from its orbital, as calculated in the same structure without that carrier.", "At a charge of −1, it has 6 O at 2.11 to 3.16 Å, where Sr had 12 O at 2.61 to 2.99 Å (of which 6 O are now 2.96 to 3.56 Å away), and lies 0.8 Å off the site. At a charge of +1, it has 7 O at 2.07 to 2.90 Å, where Sr had 12 O at 2.61 to 2.99 Å (of which 5 O are now 2.98 to 3.44 Å away), and lies 0.6 Å off the site, and one O atom has moved 1.4 Å off its site, and two O have formed a bond of 1.52 Å.", "At a charge of +1, HSE06 leaves a force of 1.0 eV/Å, net of any in the perfect cell, on an atom, so that state might gain up to some tenths of an eV by relaxing. With self-interaction taken out, the study in r²SCAN traps a hole 0.79 eV from the valence-band top, at a charge of 0. Methods can differ by half an eV or more on such a carrier, even on one structure.", "These further numbers aren't settled. A state at a charge of 0 isn't counted, since a carrier is bound less than in r²SCAN with its self-interaction taken out. If it is counted, then by HSE06's own states, at +1, 0 and −1, the metastable (0/−1) lies 0.44 eV above the valence-band top.", "HSE06 often makes so wide a gap too narrow, by a few tenths of an eV or, in the widest, by over 2 eV, so levels may lie further from one edge or both than is given, and one just inside the true gap may be missed."]}, "run_times": {"this_property": ["Our DFT code, HSE06 single point with band energies (10 atoms, 4×4×4 k-mesh, bands at 2 k-points): 12 s on 16 vCPUs (AMD EPYC).", "Our DFT code, r²SCAN single point with band energies (10 atoms, 6×6×6 k-mesh, bands at 4 k-points): 12 s on 4 vCPUs (Intel Xeon Platinum 8259CL).", "Our DFT code, r²SCAN DFPT Γ-point phonons, permittivity and Born charges with their ground state (10 atoms, 5×5×5 k-mesh, further k-points of its own for the field's response): 45 s on 4 vCPUs (AMD EPYC 9R45).", "pydefect, finite-size charge corrections, 35 runs: 2 to 4 s each on 4 vCPUs, summing to 92 s.", "Its runs, timed or not, include those on the perfect crystal, and the semilocal search for the defect's structures."]}}